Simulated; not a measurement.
{"formula": "K3Tl2AcO6", "space_group": "C2/m", "property": "orbital make-up of the electronic states", "method": {"name": "r²SCAN, with Löwdin's projections of the states", "program": "our DFT code", "known_error": "In our tests on 61 crystals, our DFT code and VASP agreed within 0.05 eV on a centre and 1 point on a share nine times in ten, but another choice of orbitals often changes a share by 10 to 60% of itself, and typically moves a centre by 0.1 eV, or by 0.3 for an early metal's d and 0.7 for a metal's p."}, "notes": ["Our DFT code projects the states on free atoms' orbitals, made orthogonal by Löwdin's method, and our own script averages over energy, so counts and shares are approximate.", "A shell's centre is the mean energy of the middle 80% of its filled states, over all its element's atoms, and its marks are the means around their 10% and 90% points. Its count includes its share of the bonds, so a formally empty shell has one too.", "What a shell has below the lowest energy that is counted, as in the 2s bands of N, O and F, is left out, so its count can be short.", "Energies are from the valence-band top, and states are counted down to −12 eV, or −17 for K 3p and Tl 6s. A shell may have gaps between its marks, so its centre is a mean and needn't be a level. Weight in a distant band can pull a mark far out, and the centre too.", "The shares of the highest filled and the lowest empty state are means over any states that are degenerate with them. Those within 0.3 eV can differ, since a flatter band nearby can outweigh that state.", "The d shell of Ac is wide enough to take in part of the neighbours' states, so its weight in the filled states can be too high.", "The f shell of Ac is empty in the free atom, so its count is mixed in from other states, and its weight in the filled states depends much on the projection.", "These states are calculated without spin–orbit coupling, which would split Tl 6p.", "The remaining notes are on the crystal's structure and ground state.", "The gap in r²SCAN is typically 20 to 30% too narrow, by our tests.", "With spin–orbit coupling a gap in r²SCAN is usually too narrow, so it needn't be nearer the real one than the gap without."], "caution": "Some of these results are doubtful; see the notes after them.", "structure": {"cell": {"a": 16.159, "b": 3.617, "c": 7.43, "beta": 107.77}, "sites": [["K", "2a", 0, 0, 0], ["K", "4i", 0.3295, 0, 0.6776], ["Tl", "4i", 0.3298, 0, 0.1629], ["Ac", "2c", 0, 0, 0.5], ["O", "4i", 0.1628, 0, 0.62], ["O", "4i", 0.1811, 0, 0.0488], ["O", "4i", 0.4826, 0, 0.2593]], "relaxed_in": "r²SCAN", "starting_structure": "a calculated one from the Alexandria database"}, "values": {"filled_shells": {"K 3p": {"electrons_per_atom": 5.9, "centre_eV": -12.41, "lower_mark_eV": -12.7, "upper_mark_eV": -12.0}, "Tl 6s": {"electrons_per_atom": 0.9, "centre_eV": -4.89, "lower_mark_eV": -5.1, "upper_mark_eV": -4.5}, "Tl 6p": {"electrons_per_atom": 0.7, "centre_eV": -2.21, "lower_mark_eV": -3.2, "upper_mark_eV": -1.2}, "Ac 6d": {"electrons_per_atom": 1.1, "centre_eV": -2.06, "lower_mark_eV": -5.0, "upper_mark_eV": -0.8}, "Ac 5f": {"electrons_per_atom": 0.5, "centre_eV": -1.53, "lower_mark_eV": -6.2, "upper_mark_eV": -0.4}, "O 2p": {"electrons_per_atom": 4.9, "centre_eV": -1.28, "lower_mark_eV": -3.4, "upper_mark_eV": -0.3}}, "shares_within_0.3_eV_of_the_valence_band_top_percent": {"O 2p": 90, "Ac 5f": 1, "Ac 6d": 1, "the rest": 8}, "shares_within_0.3_eV_of_the_conduction_band_bottom_percent": {"O 2p": 32, "Tl 6s": 23, "Ac 6d": 3, "the rest": 42}, "shares_of_the_highest_filled_state_percent": {"O 2p": 89, "Ac 5f": 1, "the rest": 10}, "shares_of_the_lowest_empty_state_percent": {"O 2p": 27, "Tl 6s": 22, "Ac 6d": 3, "the rest": 48}}, "ground_state": {"method": "r²SCAN", "program": "our DFT code", "energy_above_hull_meV_per_atom": 45, "magnetic_order": "none"}, "notes_on_the_results": {"notes": ["The highest energy at which K 3p holds most of the states is −12.02 eV, with no empty range between that and the next filled states.", "The rest of the states lies in shells that aren't named, such as most elements' outer s, or in no orbital, as between the atoms. At the conduction-band bottom it is so large that the named shells are a poor description. Most metals' empty p shells aren't projected on, so their neighbours' counts and shares take in part of that weight."]}, "run_times": {"this_property": ["Our DFT code, r²SCAN single point with density of states (12 atoms, 196 k-points, 2,048-point k-mesh for the density of states): 93 s on 16 vCPUs (Intel Xeon)."]}}